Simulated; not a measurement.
{"material": "Pd₂As on BeTe(110)", "family": "metallic compounds on III–V and II–VI semiconductors", "design": {"semiconductor": "BeTe", "face": "(110)", "contact": "Pd2As"}, "name": "Pd₂As on BeTe(110)", "semiconductor": "BeTe", "semiconductor_face": "(110)", "contact": "Pd2As", "contact_structure": "relaxed from COD 9012381", "contact_space_group": "Cmc2_1", "spin": "none, so any magnetic order is left out", "terminating_element": null, "segregated_element": null, "method": "Periodic cells of alternating semiconductor and contact, each with two interfaces and its own orientation of the contact, which takes the strain. The learned potential PET-MAD chose each cell's endings and arrangement. Our DFT code then relaxed all but the semiconductor's middle in r²SCAN (PAW, 480 eV). A barrier joins r²SCAN's Fermi level to the bulk's HSE06 band edges through the electrostatic potential in that middle, with spin–orbit coupling in the valence edge. It and the interface energy are means of the cell's two interfaces. The interface energy is against the bulk semiconductor and the strained contact, whose strain energy is the learned potential's, at the chemical potentials given, which are in the middle of any range that is left free, and against the pure element for any added atoms. That with no reservoir has each cell at the potentials that favour it least, of those that the two crystals allow. A relaxation has settled once its forces are under 0.12 eV/Å and the next step promises under 0.03 eV, or once they are under 0.35 eV/Å and two steps have gained under 0.03 eV.", "check_against_measurements": {"summary": "This method failed its comparison with measurements on such contacts. Against 47 published barriers of cleanly laid contacts on III–V crystals, nearly all pure metals and two on an antimony-covered face, it was 0.30 eV off (root mean square), and 0.19 eV too low on average. The difference between two contacts on one crystal was 0.22 eV off, which is worse than the 0.17 eV of predicting none, though the difference between two semiconductors under one metal did beat that. These compounds, the ordered alloys and interface energies are unchecked. So these values are this method's, and aren't known to be a real contact's.", "properties": {}}, "notes": ["arsenic's chemical potential is against its layers as r²SCAN relaxed them, which lie much further apart than in grey arsenic", "every interface is clean and at 0 K; the search lets the outer 3 to 4 Å of each crystal mix, which for a reactive metal can take up most or all of the contact, as that may be only 11 Å thick", "the search is short and can miss the lowest arrangement, and the barriers have no image lowering or band bending", "the k-mesh is shifted to leave out the zone's centre, so states at a band's very edge aren't sampled; a negative barrier means that the Fermi level lies in the band, and its size is rough", "VASP supplied the band edges' small steps from the k-mesh to the true extrema, and the spin–orbit shift", "the comparison with measurements above has no II–VI crystal; in a separate one, electron barriers on ZnS, ZnTe and CdTe were nearly 0.4 eV too low"], "electron_barrier_eV": 1.75, "hole_barrier_eV": 0.66, "hse06_band_gap_eV": 2.41, "interface_energy_J_per_m2": 0.88, "interface_energy_with_no_reservoir_J_per_m2": 1.09, "values_are": "means over the cells", "cells_without_a_result": 0, "barrier_standard_error_eV": 0.08, "barrier_standard_error_is": "from these cells' scatter", "chemical_potentials_against_the_elements_eV": {"Be": -0.47, "Te": -0.47, "Pd": -0.28, "As": -0.57}, "cells": [{"contact_face": "(001)", "contact_strains_percent": [1.5, -2.3], "area_angstrom2": 113.3, "formula": "As32Be65Pd80Te65", "electron_barrier_eV": 1.63, "hole_barrier_eV": 0.78, "interface_energy_J_per_m2": 0.9, "rough_electron_barriers_at_the_semiconductors_upper_and_lower_faces_from_the_field_in_its_middle_eV": [1.54, 1.72], "k_mesh": [4, 2, 1], "largest_force_eV_per_angstrom": 0.094, "relaxation_settled": true, "thickest_mixed_layer_angstrom": 1.4, "contact_atoms": 112, "contact_atoms_over_3.6_angstrom_from_the_semiconductors": 75, "structure_from_the_learned_potential": {"lattice_angstrom": [[-8.005, 5.66, 0.0], [-4.002, -11.32, 0.0], [-4.682, -3.149, 41.227]], "species": ["As", "As", "As", "As", "As", "As", "As", "As", "Pd", "Pd", "Pd", "Pd", "Pd", "Pd", "Pd", "Pd", "Pd", "Pd", "Pd", "Be", "Pd", "Pd", "Pd", "Be", "Te", "Be", "Be", "Be", "Pd", "Te", "Pd", "Te", "Te", "Te", "Te", "Te", "Te", "Be", "Te", "Be", "Be", "Te", "Be", "Be", "Be", "Be", "Be", "Be", "Be", "Te", "Te", "Te", "Te", "Te", "Te", "Te", "Te", "Te", "Te", "Be", "Be", "Be", "Be", "Be", "Te", "Te", "Te", "Te", "Te", "Be", "Be", "Be", "Be", "Be", "Te", "Te", "Te", "Te", "Te", "Be", "Be", "Be", "Be", "Be", "Te", "Te", "Te", "Te", "Te", "Be", "Be", "Be", "Be", "Be", "Te", "Te", "Te", "Te", "Te", "Be", "Be", "Be", "Be", "Be", "Te", "Te", "Te", "Te", "Te", "Be", "Be", "Be", "Be", "Be", "Te", "Te", "Te", "Te", "Te", "Be", "Be", "Be", "Be", "Be", "Te", "Te", "Te", "Te", "Te", "Be", "Be", "Be", "Be", "Be", "Be", "Be", "Be", "Be", "Be", "Te", "Te", "Te", "Te", "Te", "Te", "Te", "Te", "Te", "Be", "Be", "Te", "Be", "Be", "Pd", "Be", "Pd", "Pd", "Pd", "Pd", "Pd", "Pd", "Pd", "Pd", "Pd", "Pd", "Pd", "Pd", "Pd", "Pd", "Pd", "As", "As", "As", "As", "As", "As", "As", "As", "Pd", "Pd", "Pd", "Pd", "Pd", "Pd", "Pd", "Pd", "Pd", "Pd", "Pd", "Pd", "Pd", "Pd", "Pd", "Pd", "As", "As", "As", "As", "As", "As", "As", "As", "Pd", "Pd", "Pd", "Pd", "Pd", "Pd", "Pd", "Pd", "Pd", "Pd", "Pd", "Pd", "Pd", "Pd", "Pd", "Pd", "As", "As", "As", "As", "As", "As", "As", "As", "Pd", "Pd", "Pd", "Pd", "Pd", "Pd", "Pd", "Pd", "Pd", "Pd", "Pd", "Pd", "Pd", "Pd", "Pd", "Pd"], "cartesian_positions_angstrom": [[-0.93, -0.224, -15.873], [-7.049, -2.806, -15.864], [-5.384, -6.723, -15.732], [-4.007, -1.637, -15.67], [-10.001, -4.183, -15.688], [-7.466, 1.622, -15.556], [-4.418, 3.359, -15.376], [-2.514, -5.37, -15.529], [-4.719, -4.101, -14.976], [-1.878, -2.987, -15.016], [-6.881, 3.993, -14.942], [-8.601, -5.672, -14.264], [-6.226, -8.821, -14.568], [-3.369, -7.552, -14.398], [-5.291, 1.33, -14.294], [-2.42, -0.406, -13.967], [-5.936, -1.625, -13.968], [-3.714, -10.338, -13.852], [-8.767, -2.908, -13.861], [-6.792, -4.067, -13.614], [-5.965, -6.212, -13.425], [-7.86, 1.956, -13.147], [-2.46, -4.97, -13.072], [-2.046, -2.63, -12.662], [-8.085, -0.702, -12.498], [-5.779, 2.497, -12.296], [-5.218, -9.056, -12.504], [-10.542, -3.307, -12.342], [-5.012, -3.816, -12.308], [-8.009, 4.51, -12.196], [-3.488, 1.653, -12.208], [-8.088, -7.011, -11.986], [-4.087, -1.27, -12.04], [-3.966, -6.98, -11.766], [-2.006, -4.156, -10.096], [-6.018, 1.436, -10.018], [-9.994, -4.249, -10.067], [-8.037, 0.019, -10.095], [-1.898, 1.377, -10.0], [-4.002, 0.056, -9.969], [-8.006, -5.664, -9.937], [-6.058, -4.24, -9.919], [-7.932, 5.602, -9.948], [-4.019, -5.506, -9.76], [-9.989, -2.84, -8.034], [-5.999, 2.821, -7.995], [-2.011, -2.819, -8.018], [-5.99, -8.478, -8.004], [-6.024, -2.786, -7.994], [-8.024, -1.385, -8.063], [-8.006, -7.1, -7.987], [-4.007, -1.406, -8.001], [-7.992, 4.215, -7.985], [-3.98, -7.102, -7.947], [-6.004, -4.245, -6.004], [-6.004, 1.415, -6.004], [-2.001, -4.245, -6.004], [-6.004, -9.905, -6.004], [-10.006, -4.245, -6.004], [-4.002, 0.0, -6.004], [-8.005, -5.66, -6.004], [0.0, 0.0, -6.004], [-4.002, -5.66, -6.004], [-8.005, 0.0, -6.004], [-4.002, -1.415, -4.002], [-8.005, -7.075, -4.002], [-8.005, 4.245, -4.002], [-4.002, -7.075, -4.002], [-8.005, -1.415, -4.002], [-6.004, -8.49, -4.002], [-6.004, -2.83, -4.002], [-10.006, -2.83, -4.002], [-2.001, -2.83, -4.002], [-6.004, 2.83, -4.002], [-6.004, -9.905, -2.001], [-6.004, -4.245, -2.001], [-10.006, -4.245, -2.001], [-2.001, -4.245, -2.001], [-6.004, 1.415, -2.001], [-4.002, -5.66, -2.001], [-4.002, 0.0, -2.001], [-8.005, 0.0, -2.001], [-4.002, -11.32, -2.001], [-8.005, -5.66, -2.001], [-4.002, -7.075, 0.0], [-4.002, -1.415, 0.0], [-8.005, -1.415, 0.0], [-8.005, 4.245, 0.0], [-8.005, -7.075, 0.0], [-2.001, -2.83, 0.0], [-6.004, -8.49, 0.0], [-6.004, 2.83, 0.0], [-10.006, -2.83, 0.0], [-6.004, -2.83, 0.0], [-2.001, -4.245, 2.001], [-6.004, -9.905, 2.001], [-6.004, 1.415, 2.001], [-10.006, -4.245, 2.001], [-6.004, -4.245, 2.001], [-4.002, -11.32, 2.001], [-4.002, -5.66, 2.001], [-8.005, -5.66, 2.001], [-8.005, 0.0, 2.001], [-4.002, 0.0, 2.001], [-8.005, 4.245, 4.002], [-4.002, -7.075, 4.002], [-8.005, -7.075, 4.002], [-8.005, -1.415, 4.002], [-4.002, -1.415, 4.002], [-10.006, -2.83, 4.002], [-2.001, -2.83, 4.002], [-6.004, -2.83, 4.002], [-6.004, 2.83, 4.002], [-6.004, -8.49, 4.002], [-10.006, -4.245, 6.004], [-2.001, -4.245, 6.004], [-6.004, -4.245, 6.004], [-6.004, 1.415, 6.004], [-6.004, -9.905, 6.004], [-8.005, 0.0, 6.004], [-4.002, -11.32, 6.004], [-4.002, 0.0, 6.004], [-8.005, -5.66, 6.004], [-4.002, -5.66, 6.004], [-4.0, -1.438, 7.959], [-8.002, -1.426, 7.954], [-8.009, -7.105, 7.96], [-3.991, -7.077, 8.019], [-8.028, 4.237, 8.06], [-5.987, -2.798, 7.954], [-9.997, -2.808, 7.986], [-5.999, -8.483, 7.986], [-6.038, 2.834, 8.043], [-2.02, -2.86, 8.074], [-7.928, -5.584, 9.81], [-4.086, 0.068, 9.812], [-8.042, 0.059, 9.842], [-8.007, 5.736, 9.988], [-3.96, -5.657, 10.012], [-9.955, -4.248, 9.98], [-2.061, 1.399, 9.958], [-5.914, -4.18, 9.983], [-6.07, 1.431, 10.086], [-1.996, -4.236, 10.213], [-8.045, -1.455, 11.844], [-7.649, -6.744, 11.91], [-4.098, -1.052, 12.015], [-4.159, -7.265, 12.116], [-6.541, -8.87, 12.155], [-6.054, -2.898, 12.176], [-7.814, 4.997, 12.34], [-9.368, -3.602, 12.284], [-6.221, 1.496, 12.805], [-2.799, -4.814, 12.958], [-2.539, -2.656, 12.9], [-5.739, -5.165, 12.919], [-8.357, 2.554, 13.246], [-5.659, 3.673, 13.212], [-4.008, 1.171, 13.495], [-9.984, -1.954, 13.709], [-6.467, -0.634, 13.832], [-5.073, -9.379, 13.832], [-10.259, -4.861, 13.983], [-7.589, -3.476, 13.972], [-4.542, -2.857, 14.068], [-1.822, -0.776, 14.058], [-7.328, -7.907, 14.92], [-8.902, 0.497, 15.001], [-4.451, -6.773, 14.865], [-6.37, 1.881, 15.152], [-3.357, -4.582, 15.38], [-6.654, -5.399, 15.347], [-9.586, -6.958, 15.649], [-8.755, 3.15, 15.641], [-3.15, -8.864, 15.631], [-2.513, 1.077, 15.668], [-8.241, -1.763, 15.699], [-5.335, -0.293, 15.952], [-6.033, -2.746, 16.387], [-8.863, -4.294, 16.349], [-8.085, 5.801, 16.234], [-3.217, -1.542, 16.317], [-4.538, 1.917, 17.248], [-7.435, 0.53, 17.399], [-2.461, -6.642, 16.954], [-5.398, -8.241, 17.068], [-4.992, -5.272, 17.241], [-7.756, -6.644, 17.376], [-7.038, 3.426, 17.468], [-2.002, -3.842, 17.36], [-10.946, -3.56, 18.124], [-2.222, 0.525, 18.132], [-5.102, -0.786, 18.352], [-8.163, -2.164, 18.168], [-5.739, -3.358, 18.833], [-8.69, -4.781, 18.816], [-7.837, 5.433, 18.748], [-2.795, -1.941, 18.839], [-4.122, -7.035, 18.984], [-7.019, -8.44, 19.03], [-6.105, 1.558, 19.187], [-9.226, -0.005, 19.09], [-5.328, 3.942, 19.683], [-8.503, 2.377, 19.699], [-3.519, -4.603, 19.69], [-6.333, -5.889, 19.696], [-7.044, -0.685, 20.482], [-9.935, -2.109, 20.416], [-4.884, -9.264, 20.267], [-3.959, 0.698, 20.487], [-10.414, -4.948, 20.595], [-1.441, -0.753, 20.562], [-4.48, -2.179, 20.693], [-7.496, -3.511, 20.587], [-4.29, -6.697, 21.533], [-7.173, -8.017, 21.459], [-6.38, 1.922, 21.609], [-9.422, 0.478, 21.626], [-9.716, -6.905, 22.128], [-8.7, 2.978, 22.168], [-3.624, -4.088, 22.246], [-6.692, -5.488, 22.15], [-3.266, -8.854, 22.303], [-2.213, 1.074, 22.285], [-5.32, -0.432, 22.321], [-8.37, -1.833, 22.435], [-6.05, -2.939, 22.929], [-8.904, -4.329, 22.948], [-7.926, 5.632, 22.862], [-2.85, -1.41, 22.912], [-4.421, 1.71, 23.631], [-7.516, 0.285, 23.8], [-2.371, -6.569, 23.943], [-5.469, -8.15, 23.764], [-4.983, -5.359, 23.921], [-7.995, -6.801, 23.866], [-7.024, 3.235, 24.03], [-1.884, -3.725, 24.144], [-10.987, -3.61, 24.728], [-2.031, 0.638, 24.766], [-4.969, -0.99, 24.701], [-8.075, -2.424, 24.853]]}, "structure_relaxed_in_r2scan": {"lattice_angstrom": [[-8.005, 5.66, 0.0], [-4.002, -11.32, 0.0], [-4.698, -3.14, 41.249]], "species": ["As", "As", "As", "As", "As", "As", "As", "As", "Pd", "Pd", "Pd", "Pd", "Pd", "Pd", "Pd", "Pd", "Pd", "Pd", "Pd", "Be", "Pd", "Pd", "Pd", "Be", "Te", "Be", "Be", "Be", "Pd", "Te", "Pd", "Te", "Te", "Te", "Te", "Te", "Te", "Be", "Te", "Be", "Be", "Te", "Be", "Be", "Be", "Be", "Be", "Be", "Be", "Te", "Te", "Te", "Te", "Te", "Te", "Te", "Te", "Te", "Te", "Be", "Be", "Be", "Be", "Be", "Te", "Te", "Te", "Te", "Te", "Be", "Be", "Be", "Be", "Be", "Te", "Te", "Te", "Te", "Te", "Be", "Be", "Be", "Be", "Be", "Te", "Te", "Te", "Te", "Te", "Be", "Be", "Be", "Be", "Be", "Te", "Te", "Te", "Te", "Te", "Be", "Be", "Be", "Be", "Be", "Te", "Te", "Te", "Te", "Te", "Be", "Be", "Be", "Be", "Be", "Te", "Te", "Te", "Te", "Te", "Be", "Be", "Be", "Be", "Be", "Te", "Te", "Te", "Te", "Te", "Be", "Be", "Be", "Be", "Be", "Be", "Be", "Be", "Be", "Be", "Te", "Te", "Te", "Te", "Te", "Te", "Te", "Te", "Te", "Be", "Be", "Te", "Be", "Be", "Pd", "Be", "Pd", "Pd", "Pd", "Pd", "Pd", "Pd", "Pd", "Pd", "Pd", "Pd", "Pd", "Pd", "Pd", "Pd", "Pd", "As", "As", "As", "As", "As", "As", "As", "As", "Pd", "Pd", "Pd", "Pd", "Pd", "Pd", "Pd", "Pd", "Pd", "Pd", "Pd", "Pd", "Pd", "Pd", "Pd", "Pd", "As", "As", "As", "As", "As", "As", "As", "As", "Pd", "Pd", "Pd", "Pd", "Pd", "Pd", "Pd", "Pd", "Pd", "Pd", "Pd", "Pd", "Pd", "Pd", "Pd", "Pd", "As", "As", "As", "As", "As", "As", "As", "As", "Pd", "Pd", "Pd", "Pd", "Pd", "Pd", "Pd", "Pd", "Pd", "Pd", "Pd", "Pd", "Pd", "Pd", "Pd", "Pd"], "cartesian_positions_angstrom": [[-0.939, -0.21, -15.859], [-7.051, -2.807, -15.862], [-5.377, -6.702, -15.716], [-4.037, -1.646, -15.718], [-9.991, -4.189, -15.707], [-7.431, 1.685, -15.613], [-4.446, 3.294, -15.422], [-2.473, -5.344, -15.571], [-4.741, -4.144, -14.993], [-1.892, -2.938, -15.064], [-6.818, 4.042, -14.909], [-8.484, -5.675, -14.326], [-6.245, -8.844, -14.581], [-3.42, -7.562, -14.323], [-5.265, 1.294, -14.244], [-2.449, -0.383, -13.968], [-5.988, -1.663, -13.93], [-3.687, -10.336, -13.828], [-8.777, -2.906, -13.861], [-6.762, -4.079, -13.589], [-5.934, -6.273, -13.376], [-7.873, 1.925, -13.192], [-2.493, -4.947, -13.117], [-2.045, -2.607, -12.744], [-8.122, -0.711, -12.47], [-5.825, 2.532, -12.316], [-5.227, -8.987, -12.565], [-10.489, -3.292, -12.316], [-4.964, -3.832, -12.279], [-8.008, 4.493, -12.204], [-3.464, 1.676, -12.171], [-8.127, -7.003, -12.006], [-4.111, -1.274, -12.04], [-3.941, -6.989, -11.711], [-2.019, -4.163, -10.066], [-6.025, 1.439, -10.018], [-9.998, -4.251, -10.049], [-8.049, 0.041, -10.056], [-1.929, 1.373, -9.982], [-4.011, 0.041, -9.958], [-8.008, -5.675, -9.952], [-6.057, -4.252, -9.924], [-7.947, 5.619, -9.964], [-4.018, -5.507, -9.746], [-9.992, -2.833, -8.021], [-6.0, 2.822, -7.998], [-2.007, -2.816, -8.013], [-6.002, -8.476, -8.003], [-6.024, -2.797, -7.993], [-8.02, -1.392, -8.05], [-8.013, -7.096, -7.988], [-4.012, -1.41, -7.993], [-7.995, 4.225, -7.994], [-3.989, -7.102, -7.935], [-6.004, -4.245, -6.004], [-6.004, 1.415, -6.004], [-2.001, -4.245, -6.004], [-6.004, -9.905, -6.004], [-10.006, -4.245, -6.004], [-4.002, 0.0, -6.004], [-8.005, -5.66, -6.004], [0.0, 0.0, -6.004], [-4.002, -5.66, -6.004], [-8.005, 0.0, -6.004], [-4.002, -1.415, -4.002], [-8.005, -7.075, -4.002], [-8.005, 4.245, -4.002], [-4.002, -7.075, -4.002], [-8.005, -1.415, -4.002], [-6.004, -8.49, -4.002], [-6.004, -2.83, -4.002], [-10.006, -2.83, -4.002], [-2.001, -2.83, -4.002], [-6.004, 2.83, -4.002], [-6.004, -9.905, -2.001], [-6.004, -4.245, -2.001], [-10.006, -4.245, -2.001], [-2.001, -4.245, -2.001], [-6.004, 1.415, -2.001], [-4.002, -5.66, -2.001], [-4.002, 0.0, -2.001], [-8.005, 0.0, -2.001], [-4.002, -11.32, -2.001], [-8.005, -5.66, -2.001], [-4.002, -7.075, 0.0], [-4.002, -1.415, 0.0], [-8.005, -1.415, 0.0], [-8.005, 4.245, 0.0], [-8.005, -7.075, 0.0], [-2.001, -2.83, 0.0], [-6.004, -8.49, 0.0], [-6.004, 2.83, 0.0], [-10.006, -2.83, 0.0], [-6.004, -2.83, 0.0], [-2.001, -4.245, 2.001], [-6.004, -9.905, 2.001], [-6.004, 1.415, 2.001], [-10.006, -4.245, 2.001], [-6.004, -4.245, 2.001], [-4.002, -11.32, 2.001], [-4.002, -5.66, 2.001], [-8.005, -5.66, 2.001], [-8.005, 0.0, 2.001], [-4.002, 0.0, 2.001], [-8.005, 4.245, 4.002], [-4.002, -7.075, 4.002], [-8.005, -7.075, 4.002], [-8.005, -1.415, 4.002], [-4.002, -1.415, 4.002], [-10.006, -2.83, 4.002], [-2.001, -2.83, 4.002], [-6.004, -2.83, 4.002], [-6.004, 2.83, 4.002], [-6.004, -8.49, 4.002], [-10.006, -4.245, 6.004], [-2.001, -4.245, 6.004], [-6.004, -4.245, 6.004], [-6.004, 1.415, 6.004], [-6.004, -9.905, 6.004], [-8.005, 0.0, 6.004], [-4.002, -11.32, 6.004], [-4.002, 0.0, 6.004], [-8.005, -5.66, 6.004], [-4.002, -5.66, 6.004], [-4.009, -1.434, 7.965], [-8.013, -1.412, 7.962], [-8.013, -7.096, 7.956], [-4.004, -7.07, 8.016], [-8.03, 4.237, 8.054], [-5.996, -2.797, 7.958], [-10.004, -2.796, 7.982], [-6.006, -8.475, 7.977], [-6.038, 2.832, 8.04], [-2.023, -2.85, 8.065], [-7.949, -5.575, 9.811], [-4.091, 0.07, 9.827], [-8.066, 0.074, 9.863], [-8.007, 5.735, 9.991], [-3.996, -5.65, 10.017], [-9.965, -4.239, 9.961], [-2.065, 1.397, 9.923], [-5.937, -4.172, 9.981], [-6.08, 1.427, 10.076], [-2.029, -4.227, 10.205], [-8.071, -1.461, 11.83], [-7.615, -6.747, 11.897], [-4.061, -1.044, 12.037], [-4.173, -7.257, 12.117], [-6.501, -8.858, 12.09], [-6.054, -2.917, 12.216], [-7.795, 5.048, 12.343], [-9.44, -3.583, 12.278], [-6.233, 1.482, 12.797], [-2.809, -4.868, 12.939], [-2.498, -2.72, 12.841], [-5.728, -5.167, 12.963], [-8.303, 2.61, 13.283], [-5.594, 3.658, 13.235], [-3.967, 1.245, 13.434], [-9.989, -1.941, 13.704], [-6.371, -0.682, 13.701], [-5.035, -9.444, 13.739], [-10.228, -4.852, 13.983], [-7.584, -3.432, 13.968], [-4.498, -2.874, 14.066], [-1.884, -0.781, 13.988], [-7.235, -7.922, 14.903], [-8.828, 0.459, 14.934], [-4.495, -6.851, 14.885], [-6.313, 1.78, 15.12], [-3.318, -4.64, 15.362], [-6.619, -5.303, 15.396], [-9.601, -7.027, 15.671], [-8.851, 3.183, 15.644], [-3.203, -8.877, 15.653], [-2.474, 1.075, 15.693], [-8.246, -1.77, 15.763], [-5.378, -0.355, 15.927], [-5.997, -2.778, 16.418], [-8.909, -4.214, 16.339], [-8.087, 5.766, 16.208], [-3.193, -1.483, 16.326], [-4.532, 1.98, 17.233], [-7.461, 0.538, 17.378], [-2.439, -6.642, 16.937], [-5.451, -8.145, 17.174], [-4.941, -5.258, 17.247], [-7.778, -6.569, 17.304], [-7.089, 3.387, 17.416], [-2.03, -3.842, 17.357], [-10.976, -3.537, 18.135], [-2.237, 0.59, 18.158], [-5.089, -0.704, 18.331], [-8.167, -2.152, 18.217], [-5.727, -3.387, 18.855], [-8.701, -4.784, 18.816], [-7.868, 5.407, 18.739], [-2.799, -1.937, 18.843], [-4.063, -7.034, 19.011], [-7.06, -8.419, 19.061], [-6.114, 1.527, 19.172], [-9.208, 0.016, 19.111], [-5.345, 3.902, 19.638], [-8.502, 2.39, 19.686], [-3.505, -4.617, 19.701], [-6.302, -5.966, 19.683], [-7.012, -0.776, 20.539], [-9.885, -2.17, 20.501], [-4.886, -9.277, 20.323], [-3.951, 0.671, 20.529], [-10.429, -4.999, 20.553], [-1.45, -0.76, 20.571], [-4.489, -2.179, 20.656], [-7.47, -3.598, 20.586], [-4.278, -6.728, 21.547], [-7.196, -8.052, 21.492], [-6.378, 1.867, 21.603], [-9.391, 0.463, 21.612], [-9.703, -6.922, 22.094], [-8.684, 2.96, 22.166], [-3.61, -4.023, 22.236], [-6.644, -5.506, 22.175], [-3.269, -8.885, 22.329], [-2.217, 1.045, 22.302], [-5.292, -0.426, 22.355], [-8.323, -1.838, 22.445], [-6.019, -2.928, 22.939], [-8.954, -4.319, 22.917], [-7.908, 5.649, 22.878], [-2.884, -1.459, 22.913], [-4.456, 1.769, 23.685], [-7.514, 0.308, 23.832], [-2.348, -6.59, 23.874], [-5.463, -8.11, 23.797], [-4.913, -5.312, 23.941], [-8.015, -6.762, 23.865], [-7.004, 3.244, 24.017], [-1.882, -3.738, 24.146], [-10.986, -3.578, 24.778], [-2.07, 0.64, 24.774], [-4.966, -0.934, 24.754], [-8.1, -2.428, 24.861]]}}, {"contact_face": "(010)", "contact_strains_percent": [5.5, -3.6], "area_angstrom2": 68.0, "formula": "As22Be40Pd48Te39", "electron_barrier_eV": 1.58, "hole_barrier_eV": 0.83, "interface_energy_J_per_m2": 0.82, "rough_electron_barriers_at_the_semiconductors_upper_and_lower_faces_from_the_field_in_its_middle_eV": [1.51, 1.66], "k_mesh": [4, 4, 1], "largest_force_eV_per_angstrom": 0.025, "relaxation_settled": true, "thickest_mixed_layer_angstrom": 0.6, "contact_atoms": 70, "contact_atoms_over_3.6_angstrom_from_the_semiconductors": 51, "structure_from_the_learned_potential": {"lattice_angstrom": [[4.002, 5.66, 0.0], [-8.005, 5.66, 0.0], [4.568, -1.76, 42.376]], "species": ["Pd", "Pd", "Pd", "As", "As", "As", "Pd", "Pd", "Pd", "Pd", "Pd", "Pd", "As", "Pd", "Pd", "Pd", "As", "Be", "Te", "Be", "Te", "Be", "Te", "Te", "Te", "Te", "Be", "Be", "Be", "Be", "Be", "Be", "Te", "Te", "Te", "Te", "Te", "Te", "Be", "Be", "Be", "Te", "Te", "Te", "Be", "Be", "Be", "Te", "Te", "Te", "Be", "Be", "Be", "Te", "Te", "Te", "Be", "Be", "Be", "Te", "Te", "Te", "Be", "Be", "Be", "Te", "Te", "Te", "Be", "Be", "Be", "Te", "Te", "Te", "Be", "Be", "Be", "Te", "Te", "Te", "Be", "Be", "Be", "Be", "Be", "Be", "Te", "Te", "Te", "Te", "Be", "Te", "Te", "Be", "Be", "As", "Pd", "As", "Pd", "Pd", "Pd", "Pd", "Be", "Pd", "Pd", "Pd", "Pd", "As", "As", "As", "Pd", "Pd", "Pd", "Pd", "Pd", "Pd", "As", "As", "As", "Pd", "Pd", "Pd", "Pd", "Pd", "Pd", "Pd", "Pd", "Pd", "As", "As", "As", "As", "As", "As", "Pd", "Pd", "Pd", "Pd", "Pd", "Pd", "Pd", "Pd", "Pd", "As", "As", "As", "Pd", "Pd", "Pd"], "cartesian_positions_angstrom": [[-3.58, 5.353, -16.595], [-0.855, 3.399, -16.456], [-6.51, 7.086, -16.159], [-6.049, 4.546, -16.159], [-3.418, 2.546, -16.013], [3.003, 6.474, -15.73], [-0.989, 6.14, -15.648], [1.745, 4.266, -15.493], [-3.752, 8.052, -15.525], [-3.578, 10.712, -14.345], [-1.258, 8.676, -14.319], [-2.477, 4.048, -14.224], [-5.745, 8.031, -13.992], [-4.804, 5.79, -14.045], [1.156, 6.752, -13.976], [-0.277, 2.312, -13.862], [-2.52, 6.636, -13.805], [-2.025, 2.655, -12.299], [0.162, 4.601, -12.271], [-2.096, 8.333, -11.98], [-4.095, 4.123, -11.93], [2.002, 3.062, -11.845], [-3.923, 9.911, -11.836], [2.03, 7.114, -10.084], [-6.009, 7.118, -10.011], [-2.004, 6.985, -9.984], [0.034, 5.647, -10.017], [-4.04, 5.675, -9.956], [-3.983, 11.377, -9.93], [-1.995, 2.831, -8.034], [-2.011, 8.469, -8.004], [-5.993, 8.496, -7.99], [0.016, 4.241, -8.022], [-4.017, 4.226, -8.004], [-3.993, 9.91, -7.98], [-2.001, 7.075, -6.004], [-6.004, 7.075, -6.004], [-2.001, 1.415, -6.004], [-4.002, 5.66, -6.004], [-8.005, 5.66, -6.004], [0.0, 5.66, -6.004], [-4.002, 4.245, -4.002], [-4.002, 9.905, -4.002], [0.0, 4.245, -4.002], [-2.001, 8.49, -4.002], [-6.004, 8.49, -4.002], [-2.001, 2.83, -4.002], [-2.001, 7.075, -2.001], [-6.004, 7.075, -2.001], [-2.001, 1.415, -2.001], [-4.002, 5.66, -2.001], [-8.005, 5.66, -2.001], [0.0, 5.66, -2.001], [-4.002, 4.245, 0.0], [-4.002, 9.905, 0.0], [0.0, 4.245, 0.0], [-2.001, 8.49, 0.0], [-6.004, 8.49, 0.0], [-2.001, 2.83, 0.0], [-2.001, 7.075, 2.001], [-6.004, 7.075, 2.001], [-2.001, 1.415, 2.001], [-4.002, 5.66, 2.001], [-8.005, 5.66, 2.001], [0.0, 5.66, 2.001], [-4.002, 4.245, 4.002], [-4.002, 9.905, 4.002], [0.0, 4.245, 4.002], [-2.001, 8.49, 4.002], [-6.004, 8.49, 4.002], [-2.001, 2.83, 4.002], [-2.001, 7.075, 6.004], [-6.004, 7.075, 6.004], [-2.001, 1.415, 6.004], [-4.002, 5.66, 6.004], [-8.005, 5.66, 6.004], [0.0, 5.66, 6.004], [0.002, 4.258, 7.987], [-3.997, 4.234, 8.0], [-4.012, 9.876, 8.005], [-1.986, 2.836, 7.99], [-6.023, 8.481, 7.997], [-2.002, 8.469, 8.053], [-3.993, 5.718, 9.915], [0.007, 5.715, 9.946], [-4.031, 11.308, 9.961], [-6.029, 7.013, 9.984], [2.016, 7.087, 9.996], [-1.992, 7.101, 10.128], [0.083, 4.295, 11.881], [-1.924, 2.987, 11.848], [-3.949, 4.327, 11.979], [-4.084, 9.793, 11.985], [-6.109, 8.347, 12.003], [-1.962, 8.426, 12.331], [-6.594, 6.768, 13.795], [-0.286, 8.081, 14.069], [-1.741, 2.512, 14.07], [3.128, 5.908, 14.101], [-2.525, 9.873, 14.313], [-2.816, 6.916, 14.3], [-5.268, 8.808, 14.337], [-4.19, 4.809, 14.436], [0.306, 5.201, 14.398], [0.269, 2.507, 15.6], [-2.248, 4.374, 15.599], [-5.168, 6.373, 15.749], [-0.959, 6.583, 15.982], [-3.533, 8.414, 16.172], [1.829, 4.626, 16.216], [1.566, 7.185, 16.263], [-4.904, 3.649, 16.538], [-3.718, 11.11, 16.682], [-0.292, 4.419, 17.66], [-2.98, 6.34, 17.553], [-5.701, 8.333, 17.724], [-0.209, 1.86, 18.122], [-2.828, 3.652, 18.005], [-5.566, 5.564, 18.12], [2.218, 5.467, 18.61], [-0.332, 7.202, 18.442], [-3.013, 9.102, 18.593], [0.795, 3.268, 20.051], [-1.861, 5.188, 19.906], [-4.518, 6.974, 19.934], [-1.957, 2.292, 19.959], [-4.514, 4.032, 19.906], [-7.293, 6.009, 19.983], [0.546, 5.765, 20.494], [-2.091, 7.64, 20.463], [-4.774, 9.504, 20.467], [-0.116, 1.965, 22.076], [-2.801, 3.908, 21.974], [-5.438, 5.75, 22.042], [1.387, 4.155, 22.63], [-1.281, 6.066, 22.499], [-3.895, 7.863, 22.51], [1.435, 7.087, 22.536], [-1.204, 8.936, 22.535], [-3.867, 10.764, 22.571], [-1.132, 3.615, 23.883], [-3.695, 5.355, 23.908], [-6.373, 7.197, 23.91], [0.407, 5.687, 24.402], [-2.195, 7.44, 24.472], [-4.854, 9.303, 24.396], [-1.053, 0.764, 24.833], [-3.663, 2.67, 24.907], [-6.275, 4.441, 24.891]]}, "structure_relaxed_in_r2scan": {"lattice_angstrom": [[4.002, 5.66, 0.0], [-8.005, 5.66, 0.0], [4.578, -1.704, 42.451]], "species": ["Pd", "Pd", "Pd", "As", "As", "As", "Pd", "Pd", "Pd", "Pd", "Pd", "Pd", "As", "Pd", "Pd", "Pd", "As", "Be", "Te", "Be", "Te", "Be", "Te", "Te", "Te", "Te", "Be", "Be", "Be", "Be", "Be", "Be", "Te", "Te", "Te", "Te", "Te", "Te", "Be", "Be", "Be", "Te", "Te", "Te", "Be", "Be", "Be", "Te", "Te", "Te", "Be", "Be", "Be", "Te", "Te", "Te", "Be", "Be", "Be", "Te", "Te", "Te", "Be", "Be", "Be", "Te", "Te", "Te", "Be", "Be", "Be", "Te", "Te", "Te", "Be", "Be", "Be", "Te", "Te", "Te", "Be", "Be", "Be", "Be", "Be", "Be", "Te", "Te", "Te", "Te", "Be", "Te", "Te", "Be", "Be", "As", "Pd", "As", "Pd", "Pd", "Pd", "Pd", "Be", "Pd", "Pd", "Pd", "Pd", "As", "As", "As", "Pd", "Pd", "Pd", "Pd", "Pd", "Pd", "As", "As", "As", "Pd", "Pd", "Pd", "Pd", "Pd", "Pd", "Pd", "Pd", "Pd", "As", "As", "As", "As", "As", "As", "Pd", "Pd", "Pd", "Pd", "Pd", "Pd", "Pd", "Pd", "Pd", "As", "As", "As", "Pd", "Pd", "Pd"], "cartesian_positions_angstrom": [[-3.674, 5.061, -16.244], [-0.936, 3.378, -16.262], [-6.359, 6.956, -16.159], [-6.112, 4.404, -16.22], [-3.311, 2.54, -15.99], [3.114, 6.443, -15.812], [-1.042, 6.192, -15.674], [1.752, 4.301, -15.605], [-3.63, 7.974, -15.591], [-3.466, 10.633, -14.32], [-1.079, 8.779, -14.296], [-2.118, 4.219, -13.774], [-5.668, 8.119, -14.093], [-4.748, 5.911, -13.787], [1.184, 6.741, -14.013], [-0.175, 2.152, -13.829], [-2.462, 6.756, -13.724], [-2.077, 2.425, -12.307], [0.217, 4.699, -12.302], [-2.155, 8.31, -11.971], [-4.098, 4.054, -11.864], [1.996, 3.032, -11.939], [-3.943, 9.92, -11.809], [2.041, 7.096, -10.032], [-6.02, 7.136, -10.022], [-2.024, 6.99, -9.947], [0.014, 5.669, -10.026], [-4.056, 5.676, -9.957], [-3.973, 11.369, -9.91], [-1.996, 2.849, -8.021], [-2.017, 8.476, -7.994], [-5.999, 8.499, -7.999], [0.014, 4.251, -8.026], [-4.024, 4.231, -7.995], [-3.996, 9.908, -7.968], [-2.001, 7.075, -6.004], [-6.004, 7.075, -6.004], [-2.001, 1.415, -6.004], [-4.002, 5.66, -6.004], [-8.005, 5.66, -6.004], [0.0, 5.66, -6.004], [-4.002, 4.245, -4.002], [-4.002, 9.905, -4.002], [0.0, 4.245, -4.002], [-2.001, 8.49, -4.002], [-6.004, 8.49, -4.002], [-2.001, 2.83, -4.002], [-2.001, 7.075, -2.001], [-6.004, 7.075, -2.001], [-2.001, 1.415, -2.001], [-4.002, 5.66, -2.001], [-8.005, 5.66, -2.001], [0.0, 5.66, -2.001], [-4.002, 4.245, 0.0], [-4.002, 9.905, 0.0], [0.0, 4.245, 0.0], [-2.001, 8.49, 0.0], [-6.004, 8.49, 0.0], [-2.001, 2.83, 0.0], [-2.001, 7.075, 2.001], [-6.004, 7.075, 2.001], [-2.001, 1.415, 2.001], [-4.002, 5.66, 2.001], [-8.005, 5.66, 2.001], [0.0, 5.66, 2.001], [-4.002, 4.245, 4.002], [-4.002, 9.905, 4.002], [0.0, 4.245, 4.002], [-2.001, 8.49, 4.002], [-6.004, 8.49, 4.002], [-2.001, 2.83, 4.002], [-2.001, 7.075, 6.004], [-6.004, 7.075, 6.004], [-2.001, 1.415, 6.004], [-4.002, 5.66, 6.004], [-8.005, 5.66, 6.004], [0.0, 5.66, 6.004], [0.009, 4.261, 7.978], [-3.985, 4.237, 7.992], [-4.011, 9.877, 8.005], [-1.978, 2.837, 7.996], [-6.02, 8.478, 7.999], [-1.995, 8.485, 8.04], [-3.976, 5.711, 9.914], [0.031, 5.724, 9.924], [-4.03, 11.306, 9.97], [-6.02, 6.998, 9.966], [2.029, 7.1, 10.001], [-1.974, 7.107, 10.097], [0.111, 4.286, 11.822], [-1.887, 2.965, 11.905], [-3.903, 4.338, 11.963], [-4.115, 9.754, 11.96], [-6.143, 8.305, 12.011], [-1.924, 8.362, 12.318], [-6.589, 6.845, 13.802], [-0.241, 8.04, 14.004], [-1.692, 2.683, 14.16], [3.074, 6.066, 13.783], [-2.437, 9.928, 14.088], [-2.806, 6.918, 14.232], [-5.284, 8.963, 14.387], [-4.16, 4.802, 14.425], [0.257, 5.115, 14.35], [0.293, 2.448, 15.68], [-2.327, 4.459, 15.738], [-5.159, 6.376, 15.749], [-0.942, 6.63, 15.955], [-3.486, 8.441, 16.114], [1.662, 4.588, 16.286], [1.595, 7.103, 16.204], [-5.016, 3.603, 16.437], [-3.913, 10.952, 16.374], [-0.347, 4.299, 17.808], [-3.012, 6.421, 17.61], [-5.776, 8.267, 17.806], [-0.223, 1.761, 18.116], [-2.913, 3.736, 18.072], [-5.554, 5.628, 18.149], [2.255, 5.434, 18.587], [-0.328, 7.234, 18.387], [-3.068, 9.222, 18.52], [0.803, 3.28, 20.139], [-1.898, 5.246, 19.966], [-4.473, 7.037, 19.998], [-1.942, 2.333, 19.896], [-4.559, 4.103, 19.956], [-7.259, 6.048, 19.998], [0.526, 5.782, 20.454], [-2.077, 7.697, 20.466], [-4.782, 9.523, 20.515], [-0.115, 1.963, 22.13], [-2.79, 3.929, 22.049], [-5.41, 5.794, 22.119], [1.477, 4.177, 22.65], [-1.321, 6.1, 22.589], [-3.87, 7.898, 22.59], [1.423, 7.095, 22.439], [-1.197, 8.998, 22.586], [-3.796, 10.798, 22.563], [-1.035, 3.588, 23.971], [-3.686, 5.381, 24.14], [-6.347, 7.288, 24.045], [0.43, 5.617, 24.423], [-2.232, 7.486, 24.52], [-4.833, 9.354, 24.46], [-1.107, 0.728, 24.722], [-3.653, 2.512, 24.806], [-6.335, 4.481, 24.918]]}}, {"contact_face": "(010)", "contact_strains_percent": [5.5, -3.6], "area_angstrom2": 68.0, "formula": "As23Be37Pd47Te39", "electron_barrier_eV": 1.9, "hole_barrier_eV": 0.51, "interface_energy_J_per_m2": 0.9, "rough_electron_barriers_at_the_semiconductors_upper_and_lower_faces_from_the_field_in_its_middle_eV": [1.77, 2.03], "k_mesh": [4, 4, 1], "largest_force_eV_per_angstrom": 0.061, "relaxation_settled": true, "thickest_mixed_layer_angstrom": 1.5, "contact_atoms": 70, "contact_atoms_over_3.6_angstrom_from_the_semiconductors": 51, "structure_from_the_learned_potential": {"lattice_angstrom": [[4.002, 5.66, 0.0], [-8.005, 5.66, 0.0], [4.157, -1.753, 42.145]], "species": ["As", "As", "As", "Pd", "Pd", "Pd", "Pd", "Pd", "Pd", "Pd", "Pd", "Pd", "As", "As", "As", "Pd", "Pd", "Be", "Te", "Te", "Te", "Be", "Te", "Te", "Te", "Be", "Be", "Be", "Be", "Be", "Be", "Te", "Te", "Te", "Te", "Te", "Te", "Be", "Be", "Be", "Te", "Te", "Te", "Be", "Be", "Be", "Te", "Te", "Te", "Be", "Be", "Be", "Te", "Te", "Te", "Be", "Be", "Be", "Te", "Te", "Te", "Be", "Be", "Be", "Te", "Te", "Te", "Be", "Be", "Be", "Te", "Te", "Te", "Be", "Be", "Be", "Te", "Te", "Te", "Be", "Be", "Be", "Be", "Be", "Be", "Te", "Te", "Te", "Te", "Te", "Te", "Be", "Pd", "Pd", "Pd", "As", "As", "Be", "Pd", "Pd", "Pd", "Pd", "Pd", "Pd", "Pd", "Pd", "Pd", "As", "As", "As", "As", "As", "As", "Pd", "Pd", "Pd", "Pd", "Pd", "Pd", "Pd", "Pd", "Pd", "As", "As", "As", "Pd", "Pd", "Pd", "Pd", "Pd", "Pd", "As", "As", "As", "Pd", "Pd", "Pd", "Pd", "Pd", "Pd", "Pd", "Pd", "Pd", "As", "As", "As"], "cartesian_positions_angstrom": [[-0.522, 5.848, -16.605], [-3.071, 7.944, -16.481], [2.122, 4.008, -16.694], [1.913, 6.462, -16.065], [0.61, 2.058, -15.959], [-3.545, 10.313, -15.95], [-4.581, 5.701, -15.693], [-2.016, 3.813, -15.638], [-0.692, 8.252, -15.626], [-3.653, 7.917, -14.117], [-0.225, 5.742, -14.18], [2.033, 3.972, -14.261], [-2.704, 5.618, -14.017], [-6.099, 7.031, -13.977], [1.513, 7.623, -13.967], [-0.422, 0.575, -13.795], [-6.02, 4.531, -13.683], [-6.097, 8.418, -12.06], [-0.04, 4.263, -11.955], [-3.959, 4.328, -11.989], [-4.091, 9.91, -12.047], [-2.021, 2.826, -11.921], [-1.97, 7.19, -10.109], [-5.998, 7.062, -10.033], [1.993, 7.055, -9.98], [-3.903, 5.758, -9.976], [-0.07, 5.716, -9.945], [-3.998, 11.336, -9.95], [-1.98, 8.448, -8.049], [-6.012, 8.496, -8.013], [-2.008, 2.847, -7.989], [-3.998, 4.262, -8.014], [-0.004, 4.244, -7.991], [-3.993, 9.889, -8.0], [-2.001, 7.075, -6.004], [-6.004, 7.075, -6.004], [-2.001, 1.415, -6.004], [-4.002, 5.66, -6.004], [-8.005, 5.66, -6.004], [0.0, 5.66, -6.004], [-4.002, 4.245, -4.002], [-4.002, 9.905, -4.002], [0.0, 4.245, -4.002], [-2.001, 8.49, -4.002], [-6.004, 8.49, -4.002], [-2.001, 2.83, -4.002], [-2.001, 7.075, -2.001], [-6.004, 7.075, -2.001], [-2.001, 1.415, -2.001], [-4.002, 5.66, -2.001], [-8.005, 5.66, -2.001], [0.0, 5.66, -2.001], [-4.002, 4.245, 0.0], [-4.002, 9.905, 0.0], [0.0, 4.245, 0.0], [-2.001, 8.49, 0.0], [-6.004, 8.49, 0.0], [-2.001, 2.83, 0.0], [-2.001, 7.075, 2.001], [-6.004, 7.075, 2.001], [-2.001, 1.415, 2.001], [-4.002, 5.66, 2.001], [-8.005, 5.66, 2.001], [0.0, 5.66, 2.001], [-4.002, 4.245, 4.002], [-4.002, 9.905, 4.002], [0.0, 4.245, 4.002], [-2.001, 8.49, 4.002], [-6.004, 8.49, 4.002], [-2.001, 2.83, 4.002], [-2.001, 7.075, 6.004], [-6.004, 7.075, 6.004], [-2.001, 1.415, 6.004], [-4.002, 5.66, 6.004], [-8.005, 5.66, 6.004], [0.0, 5.66, 6.004], [-4.012, 9.916, 7.979], [0.004, 4.2, 7.967], [-3.994, 4.251, 8.015], [-5.998, 8.484, 8.02], [-1.987, 8.512, 7.992], [-2.019, 2.805, 8.066], [3.917, 5.734, 9.924], [-0.0, 5.71, 9.838], [-3.969, 5.692, 9.979], [-1.976, 7.09, 9.958], [-6.026, 7.062, 10.057], [1.948, 7.13, 10.157], [-3.917, 9.735, 11.689], [-0.112, 4.315, 11.977], [-4.008, 4.662, 12.188], [-5.608, 7.945, 12.362], [-0.72, 7.744, 12.322], [-2.044, 2.634, 12.87], [2.04, 4.358, 13.444], [-2.526, 7.952, 13.923], [-7.756, 5.313, 14.045], [0.576, 6.217, 13.587], [-4.72, 6.501, 14.069], [0.647, 2.078, 14.015], [-1.821, 5.533, 13.687], [-2.138, 9.935, 15.646], [2.343, 6.538, 15.119], [-0.214, 7.759, 15.097], [-4.817, 8.939, 15.828], [0.234, 4.888, 15.645], [-2.693, 6.941, 16.15], [-3.622, 4.674, 15.849], [-1.54, 3.277, 15.251], [-6.228, 6.977, 16.079], [-0.391, 6.862, 17.414], [2.25, 5.138, 17.293], [-3.028, 8.931, 17.887], [-1.832, 4.814, 17.794], [0.843, 3.018, 17.71], [-4.627, 6.81, 18.128], [-1.93, 1.974, 17.704], [-7.382, 5.797, 17.973], [-4.495, 3.767, 17.994], [0.596, 5.446, 19.265], [-4.978, 9.389, 19.417], [-1.978, 7.192, 19.409], [-0.902, 3.299, 19.618], [-6.367, 7.132, 19.954], [-3.614, 5.18, 19.907], [0.658, 8.175, 20.329], [3.108, 6.472, 20.299], [-2.246, 10.018, 20.214], [0.987, 3.471, 21.35], [-4.219, 7.272, 21.271], [-1.504, 5.078, 21.268], [1.061, 6.124, 21.812], [-4.38, 9.978, 21.768], [-1.571, 8.044, 21.713], [-1.396, 2.534, 22.55], [-6.811, 6.305, 22.3], [-4.219, 4.49, 22.303], [0.062, 4.743, 23.776], [-5.487, 8.462, 23.671], [-2.606, 6.533, 23.486], [2.829, 5.737, 23.853], [-2.698, 9.441, 23.635], [0.087, 7.617, 23.664], [0.218, 2.286, 24.528], [-5.041, 6.041, 24.139], [-2.383, 4.129, 24.222]]}, "structure_relaxed_in_r2scan": {"lattice_angstrom": [[4.002, 5.66, 0.0], [-8.005, 5.66, 0.0], [4.111, -1.741, 42.145]], "species": ["As", "As", "As", "Pd", "Pd", "Pd", "Pd", "Pd", "Pd", "Pd", "Pd", "Pd", "As", "As", "As", "Pd", "Pd", "Be", "Te", "Te", "Te", "Be", "Te", "Te", "Te", "Be", "Be", "Be", "Be", "Be", "Be", "Te", "Te", "Te", "Te", "Te", "Te", "Be", "Be", "Be", "Te", "Te", "Te", "Be", "Be", "Be", "Te", "Te", "Te", "Be", "Be", "Be", "Te", "Te", "Te", "Be", "Be", "Be", "Te", "Te", "Te", "Be", "Be", "Be", "Te", "Te", "Te", "Be", "Be", "Be", "Te", "Te", "Te", "Be", "Be", "Be", "Te", "Te", "Te", "Be", "Be", "Be", "Be", "Be", "Be", "Te", "Te", "Te", "Te", "Te", "Te", "Be", "Pd", "Pd", "Pd", "As", "As", "Be", "Pd", "Pd", "Pd", "Pd", "Pd", "Pd", "Pd", "Pd", "Pd", "As", "As", "As", "As", "As", "As", "Pd", "Pd", "Pd", "Pd", "Pd", "Pd", "Pd", "Pd", "Pd", "As", "As", "As", "Pd", "Pd", "Pd", "Pd", "Pd", "Pd", "As", "As", "As", "Pd", "Pd", "Pd", "Pd", "Pd", "Pd", "Pd", "Pd", "Pd", "As", "As", "As"], "cartesian_positions_angstrom": [[-0.509, 5.844, -16.605], [-3.05, 7.957, -16.468], [2.119, 4.038, -16.647], [1.893, 6.503, -16.028], [0.572, 2.073, -15.924], [-3.501, 10.338, -15.933], [-4.579, 5.657, -15.66], [-2.016, 3.87, -15.662], [-0.648, 8.238, -15.637], [-3.691, 7.916, -14.109], [-0.252, 5.786, -14.139], [2.019, 3.977, -14.213], [-2.711, 5.643, -13.968], [-6.096, 7.013, -13.99], [1.538, 7.65, -13.948], [-0.409, 0.539, -13.777], [-6.044, 4.503, -13.639], [-6.14, 8.364, -12.076], [-0.059, 4.235, -11.949], [-3.962, 4.373, -11.966], [-4.11, 9.859, -12.026], [-2.068, 2.842, -11.915], [-1.952, 7.18, -10.071], [-6.012, 7.064, -10.013], [1.978, 7.052, -9.985], [-3.908, 5.787, -9.949], [-0.063, 5.69, -9.949], [-4.013, 11.338, -9.951], [-1.974, 8.459, -8.033], [-6.018, 8.496, -8.005], [-2.012, 2.841, -7.993], [-3.998, 4.266, -8.011], [-0.006, 4.239, -7.991], [-3.996, 9.885, -8.003], [-2.001, 7.075, -6.004], [-6.004, 7.075, -6.004], [-2.001, 1.415, -6.004], [-4.002, 5.66, -6.004], [-8.005, 5.66, -6.004], [0.0, 5.66, -6.004], [-4.002, 4.245, -4.002], [-4.002, 9.905, -4.002], [0.0, 4.245, -4.002], [-2.001, 8.49, -4.002], [-6.004, 8.49, -4.002], [-2.001, 2.83, -4.002], [-2.001, 7.075, -2.001], [-6.004, 7.075, -2.001], [-2.001, 1.415, -2.001], [-4.002, 5.66, -2.001], [-8.005, 5.66, -2.001], [0.0, 5.66, -2.001], [-4.002, 4.245, 0.0], [-4.002, 9.905, 0.0], [0.0, 4.245, 0.0], [-2.001, 8.49, 0.0], [-6.004, 8.49, 0.0], [-2.001, 2.83, 0.0], [-2.001, 7.075, 2.001], [-6.004, 7.075, 2.001], [-2.001, 1.415, 2.001], [-4.002, 5.66, 2.001], [-8.005, 5.66, 2.001], [0.0, 5.66, 2.001], [-4.002, 4.245, 4.002], [-4.002, 9.905, 4.002], [0.0, 4.245, 4.002], [-2.001, 8.49, 4.002], [-6.004, 8.49, 4.002], [-2.001, 2.83, 4.002], [-2.001, 7.075, 6.004], [-6.004, 7.075, 6.004], [-2.001, 1.415, 6.004], [-4.002, 5.66, 6.004], [-8.005, 5.66, 6.004], [0.0, 5.66, 6.004], [-4.011, 9.902, 7.962], [0.009, 4.186, 7.978], [-3.99, 4.228, 8.0], [-5.993, 8.469, 8.011], [-1.987, 8.504, 7.985], [-2.017, 2.791, 8.057], [3.925, 5.709, 9.906], [0.015, 5.668, 9.873], [-3.95, 5.626, 9.985], [-1.972, 7.041, 9.93], [-6.009, 7.01, 10.019], [1.956, 7.1, 10.144], [-3.89, 9.672, 11.615], [-0.088, 4.298, 12.058], [-3.964, 4.548, 12.192], [-5.551, 7.914, 12.277], [-0.603, 7.523, 12.237], [-2.043, 2.566, 12.919], [2.15, 4.333, 13.467], [-2.419, 7.941, 13.834], [-7.601, 5.309, 13.936], [0.743, 6.156, 13.705], [-4.7, 6.502, 14.029], [0.672, 2.07, 13.801], [-1.822, 5.475, 13.747], [-2.134, 9.862, 15.596], [2.568, 6.422, 15.248], [-0.1, 7.744, 15.113], [-4.886, 9.109, 16.008], [0.22, 4.972, 15.775], [-2.657, 6.996, 16.08], [-3.604, 4.718, 15.812], [-1.526, 3.238, 15.332], [-6.251, 7.113, 15.987], [-0.45, 6.938, 17.463], [2.196, 5.243, 17.495], [-3.026, 8.972, 17.848], [-1.904, 4.893, 17.851], [0.798, 3.058, 17.796], [-4.604, 6.867, 18.055], [-1.987, 2.105, 17.675], [-7.331, 5.834, 17.829], [-4.547, 3.862, 17.955], [0.494, 5.483, 19.347], [-4.941, 9.376, 19.438], [-2.074, 7.274, 19.471], [-0.954, 3.345, 19.726], [-6.39, 7.147, 19.904], [-3.648, 5.226, 19.897], [0.622, 8.239, 20.222], [3.089, 6.5, 20.139], [-2.242, 10.12, 20.165], [1.004, 3.544, 21.378], [-4.261, 7.325, 21.352], [-1.504, 5.216, 21.344], [1.039, 6.169, 21.817], [-4.405, 9.989, 21.802], [-1.611, 8.052, 21.767], [-1.445, 2.548, 22.438], [-6.896, 6.35, 22.254], [-4.219, 4.49, 22.25], [0.011, 4.756, 23.804], [-5.521, 8.472, 23.678], [-2.656, 6.561, 23.57], [2.767, 5.767, 23.834], [-2.698, 9.476, 23.642], [0.062, 7.649, 23.698], [0.184, 2.296, 24.527], [-5.084, 6.045, 24.138], [-2.414, 4.13, 24.214]]}}, {"contact_face": "(010)", "contact_strains_percent": [5.5, -3.7], "area_angstrom2": 90.6, "formula": "As22Be51Pd49Te52", "electron_barrier_eV": 1.89, "hole_barrier_eV": 0.52, "interface_energy_J_per_m2": 0.9, "k_mesh": [4, 2, 1], "largest_force_eV_per_angstrom": 0.053, "relaxation_settled": true, "thickest_mixed_layer_angstrom": 1.4, "contact_atoms": 71, "contact_atoms_over_3.6_angstrom_from_the_semiconductors": 43, "structure_from_the_learned_potential": {"lattice_angstrom": [[4.002, 5.66, 0.0], [-12.007, 5.66, 0.0], [-5.12, 0.151, 38.49]], "species": ["Pd", "Pd", "Pd", "As", "Pd", "As", "As", "As", "Pd", "Pd", "Pd", "Pd", "Be", "As", "Pd", "Pd", "As", "Pd", "Pd", "Pd", "Pd", "Pd", "Pd", "Be", "Be", "Te", "Te", "Te", "Be", "Te", "Te", "Te", "Te", "Te", "Be", "Be", "Be", "Be", "Be", "Be", "Be", "Be", "Te", "Te", "Te", "Te", "Te", "Te", "Te", "Te", "Be", "Be", "Be", "Be", "Te", "Te", "Te", "Te", "Be", "Be", "Be", "Be", "Te", "Te", "Te", "Te", "Be", "Be", "Be", "Be", "Te", "Te", "Te", "Te", "Be", "Be", "Be", "Be", "Te", "Te", "Te", "Te", "Be", "Be", "Be", "Be", "Te", "Te", "Te", "Te", "Be", "Be", "Be", "Be", "Te", "Te", "Te", "Te", "Be", "Be", "Be", "Be", "Te", "Te", "Te", "Te", "Be", "Be", "Be", "Be", "Be", "Be", "Be", "Te", "Be", "Te", "Te", "Te", "Te", "Te", "Te", "Be", "Te", "Pd", "Pd", "Pd", "Pd", "Be", "Be", "Pd", "Pd", "Pd", "As", "As", "Pd", "Pd", "As", "As", "Pd", "Pd", "Pd", "Pd", "Pd", "Pd", "Pd", "Pd", "As", "As", "As", "As", "As", "As", "As", "As", "Pd", "Pd", "Pd", "Pd", "Pd", "Pd", "Pd", "Pd", "Pd", "Pd", "Pd", "Pd", "As", "As", "As", "As", "Pd", "Pd", "Pd", "Pd"], "cartesian_positions_angstrom": [[2.934, 5.381, -16.232], [-4.287, 6.409, -16.331], [1.042, 2.301, -15.944], [0.578, 4.749, -15.89], [-6.565, 3.403, -16.034], [-6.701, 5.92, -15.988], [-1.517, 2.191, -15.731], [-4.974, 8.818, -15.628], [-3.734, 3.475, -15.69], [-1.574, 5.994, -15.493], [-8.164, 8.523, -15.395], [-10.322, 5.346, -15.357], [-3.351, 5.318, -14.313], [-1.376, 7.993, -14.088], [0.78, 6.772, -13.996], [1.99, 4.159, -13.828], [-10.043, 7.374, -13.7], [-0.39, 1.027, -13.756], [-5.49, 5.082, -13.879], [-1.87, 3.624, -13.63], [-3.867, 7.485, -13.746], [-7.88, 6.341, -13.795], [-6.195, 8.983, -13.436], [-5.955, 6.972, -12.572], [-1.933, 1.863, -12.254], [-8.052, 10.27, -12.155], [0.006, 4.847, -12.259], [-8.049, 4.333, -12.08], [-5.986, 3.011, -11.997], [-3.888, 4.328, -11.844], [-10.0, 7.149, -10.119], [-6.044, 6.986, -10.064], [-1.989, 7.173, -10.006], [-1.956, 1.398, -9.919], [-7.914, 11.362, -9.907], [0.0, 5.736, -9.969], [-8.12, 5.656, -9.913], [-3.966, 5.76, -9.884], [-9.999, 8.435, -8.06], [-6.02, 8.476, -8.033], [-1.996, 8.525, -7.977], [-1.986, 2.888, -7.96], [0.014, 4.253, -8.031], [-7.999, 9.874, -8.002], [-8.029, 4.212, -7.98], [-3.988, 4.261, -7.97], [-6.004, 7.075, -6.004], [-2.001, 7.075, -6.004], [-10.006, 7.075, -6.004], [-2.001, 1.415, -6.004], [-8.005, 5.66, -6.004], [-4.002, 5.66, -6.004], [0.0, 0.0, -6.004], [0.0, 5.66, -6.004], [-8.005, 4.245, -4.002], [-4.002, 4.245, -4.002], [-8.005, 9.905, -4.002], [0.0, 4.245, -4.002], [-6.004, 8.49, -4.002], [-6.004, 2.83, -4.002], [2.001, 2.83, -4.002], [-2.001, 2.83, -4.002], [-6.004, 7.075, -2.001], [-2.001, 7.075, -2.001], [-10.006, 7.075, -2.001], [-2.001, 1.415, -2.001], [-8.005, 5.66, -2.001], [-4.002, 5.66, -2.001], [0.0, 0.0, -2.001], [0.0, 5.66, -2.001], [-8.005, 4.245, 0.0], [-4.002, 4.245, 0.0], [-8.005, 9.905, 0.0], [0.0, 4.245, 0.0], [-6.004, 8.49, 0.0], [-6.004, 2.83, 0.0], [2.001, 2.83, 0.0], [-2.001, 2.83, 0.0], [-6.004, 7.075, 2.001], [-2.001, 7.075, 2.001], [-10.006, 7.075, 2.001], [-2.001, 1.415, 2.001], [-8.005, 5.66, 2.001], [-4.002, 5.66, 2.001], [0.0, 0.0, 2.001], [0.0, 5.66, 2.001], [-8.005, 4.245, 4.002], [-4.002, 4.245, 4.002], [-8.005, 9.905, 4.002], [0.0, 4.245, 4.002], [-6.004, 8.49, 4.002], [-6.004, 2.83, 4.002], [2.001, 2.83, 4.002], [-2.001, 2.83, 4.002], [-6.004, 7.075, 6.004], [-2.001, 7.075, 6.004], [-10.006, 7.075, 6.004], [-2.001, 1.415, 6.004], [-8.005, 5.66, 6.004], [-4.002, 5.66, 6.004], [0.0, 0.0, 6.004], [0.0, 5.66, 6.004], [-8.017, 9.877, 7.929], [-3.997, 4.299, 8.037], [-7.992, 4.207, 8.02], [-0.014, 4.235, 8.009], [-10.023, 8.494, 7.981], [-2.026, 2.869, 8.008], [-6.012, 8.493, 8.011], [-1.958, 8.468, 8.053], [-8.033, 11.374, 9.808], [-3.916, 5.832, 9.973], [-0.073, 5.659, 9.999], [-10.002, 7.049, 9.928], [-8.051, 5.599, 10.013], [-2.063, 1.419, 10.006], [-6.049, 7.086, 10.031], [-1.94, 7.207, 10.14], [-8.042, 10.048, 11.839], [-3.97, 4.673, 12.117], [0.002, 4.166, 12.11], [-6.535, 8.148, 12.195], [-7.958, 4.576, 12.33], [-3.698, 1.98, 12.332], [-9.834, 8.104, 12.426], [-0.664, 1.378, 12.486], [-10.213, 5.495, 13.447], [1.678, 5.738, 13.312], [-2.109, 4.232, 13.63], [-7.623, 6.847, 13.781], [-2.946, 6.607, 13.92], [-5.208, 8.492, 14.005], [-5.329, 6.048, 14.255], [-0.932, 8.114, 14.454], [-0.367, 5.693, 14.308], [-2.34, 2.102, 14.702], [-9.377, 8.405, 14.789], [-0.074, 0.675, 14.781], [2.02, 4.982, 15.625], [-7.362, 9.671, 15.733], [-5.394, 4.321, 16.033], [-2.544, 4.627, 15.926], [-9.547, 6.287, 16.089], [0.356, 2.586, 16.255], [-4.55, 6.995, 16.463], [-1.764, 7.201, 16.628], [-4.917, 9.515, 16.334], [-0.201, 5.221, 16.722], [-7.131, 6.708, 16.818], [-2.173, 2.509, 17.077], [-3.372, 6.201, 18.681], [-8.4, 10.288, 18.034], [-5.122, 3.263, 18.324], [-10.416, 7.376, 18.356], [-3.586, 8.817, 18.421], [-0.775, 1.406, 18.776], [-5.806, 5.691, 18.681], [1.254, 4.181, 18.474], [-6.466, 8.678, 18.199], [0.376, 6.875, 18.614], [-8.588, 5.803, 18.771], [-1.563, 4.377, 18.707], [-1.804, 7.427, 20.264], [-7.03, 10.948, 20.105], [-3.837, 4.13, 20.282], [-8.754, 8.5, 19.896], [-5.151, 9.414, 20.337], [-2.076, 2.322, 20.852], [-7.152, 6.808, 20.628], [-0.215, 5.28, 20.698], [-4.589, 6.977, 20.973], [2.274, 5.414, 20.933], [-6.776, 4.288, 20.962], [0.524, 2.784, 20.924]]}, "structure_relaxed_in_r2scan": {"lattice_angstrom": [[4.002, 5.66, 0.0], [-12.007, 5.66, 0.0], [-5.095, 0.124, 38.509]], "species": ["Pd", "Pd", "Pd", "As", "Pd", "As", "As", "As", "Pd", "Pd", "Pd", "Pd", "Be", "As", "Pd", "Pd", "As", "Pd", "Pd", "Pd", "Pd", "Pd", "Pd", "Be", "Be", "Te", "Te", "Te", "Be", "Te", "Te", "Te", "Te", "Te", "Be", "Be", "Be", "Be", "Be", "Be", "Be", "Be", "Te", "Te", "Te", "Te", "Te", "Te", "Te", "Te", "Be", "Be", "Be", "Be", "Te", "Te", "Te", "Te", "Be", "Be", "Be", "Be", "Te", "Te", "Te", "Te", "Be", "Be", "Be", "Be", "Te", "Te", "Te", "Te", "Be", "Be", "Be", "Be", "Te", "Te", "Te", "Te", "Be", "Be", "Be", "Be", "Te", "Te", "Te", "Te", "Be", "Be", "Be", "Be", "Te", "Te", "Te", "Te", "Be", "Be", "Be", "Be", "Te", "Te", "Te", "Te", "Be", "Be", "Be", "Be", "Be", "Be", "Be", "Te", "Be", "Te", "Te", "Te", "Te", "Te", "Te", "Be", "Te", "Pd", "Pd", "Pd", "Pd", "Be", "Be", "Pd", "Pd", "Pd", "As", "As", "Pd", "Pd", "As", "As", "Pd", "Pd", "Pd", "Pd", "Pd", "Pd", "Pd", "Pd", "As", "As", "As", "As", "As", "As", "As", "As", "Pd", "Pd", "Pd", "Pd", "Pd", "Pd", "Pd", "Pd", "Pd", "Pd", "Pd", "Pd", "As", "As", "As", "As", "Pd", "Pd", "Pd", "Pd"], "cartesian_positions_angstrom": [[2.926, 5.281, -16.261], [-4.325, 6.406, -16.396], [1.014, 2.319, -16.057], [0.52, 4.793, -15.91], [-6.606, 3.457, -16.016], [-6.762, 6.01, -15.954], [-1.559, 2.104, -15.802], [-5.012, 8.807, -15.641], [-3.752, 3.437, -15.698], [-1.605, 6.091, -15.585], [-8.146, 8.387, -15.426], [-10.416, 5.308, -15.418], [-3.339, 5.311, -14.39], [-1.422, 7.988, -14.046], [0.773, 6.789, -14.0], [1.977, 4.144, -13.884], [-10.032, 7.335, -13.863], [-0.406, 1.004, -13.826], [-5.472, 5.101, -13.928], [-1.839, 3.65, -13.701], [-3.9, 7.446, -13.785], [-7.842, 6.334, -13.663], [-6.172, 9.009, -13.398], [-5.919, 6.97, -12.525], [-1.97, 1.952, -12.277], [-8.073, 10.28, -12.167], [0.031, 4.847, -12.259], [-8.042, 4.319, -11.997], [-5.993, 2.959, -11.966], [-3.926, 4.338, -11.866], [-9.99, 7.148, -10.072], [-6.047, 6.993, -10.022], [-1.981, 7.142, -9.994], [-1.949, 1.426, -9.934], [-7.921, 11.384, -9.91], [0.04, 5.729, -9.96], [-8.116, 5.66, -9.889], [-3.981, 5.745, -9.888], [-9.998, 8.447, -8.037], [-6.017, 8.49, -8.012], [-1.991, 8.512, -7.978], [-1.979, 2.887, -7.966], [0.024, 4.256, -8.018], [-8.002, 9.883, -8.004], [-8.017, 4.212, -7.97], [-3.986, 4.255, -7.974], [-6.004, 7.075, -6.004], [-2.001, 7.075, -6.004], [-10.006, 7.075, -6.004], [-2.001, 1.415, -6.004], [-8.005, 5.66, -6.004], [-4.002, 5.66, -6.004], [0.0, 0.0, -6.004], [0.0, 5.66, -6.004], [-8.005, 4.245, -4.002], [-4.002, 4.245, -4.002], [-8.005, 9.905, -4.002], [0.0, 4.245, -4.002], [-6.004, 8.49, -4.002], [-6.004, 2.83, -4.002], [2.001, 2.83, -4.002], [-2.001, 2.83, -4.002], [-6.004, 7.075, -2.001], [-2.001, 7.075, -2.001], [-10.006, 7.075, -2.001], [-2.001, 1.415, -2.001], [-8.005, 5.66, -2.001], [-4.002, 5.66, -2.001], [0.0, 0.0, -2.001], [0.0, 5.66, -2.001], [-8.005, 4.245, 0.0], [-4.002, 4.245, 0.0], [-8.005, 9.905, 0.0], [0.0, 4.245, 0.0], [-6.004, 8.49, 0.0], [-6.004, 2.83, 0.0], [2.001, 2.83, 0.0], [-2.001, 2.83, 0.0], [-6.004, 7.075, 2.001], [-2.001, 7.075, 2.001], [-10.006, 7.075, 2.001], [-2.001, 1.415, 2.001], [-8.005, 5.66, 2.001], [-4.002, 5.66, 2.001], [0.0, 0.0, 2.001], [0.0, 5.66, 2.001], [-8.005, 4.245, 4.002], [-4.002, 4.245, 4.002], [-8.005, 9.905, 4.002], [0.0, 4.245, 4.002], [-6.004, 8.49, 4.002], [-6.004, 2.83, 4.002], [2.001, 2.83, 4.002], [-2.001, 2.83, 4.002], [-6.004, 7.075, 6.004], [-2.001, 7.075, 6.004], [-10.006, 7.075, 6.004], [-2.001, 1.415, 6.004], [-8.005, 5.66, 6.004], [-4.002, 5.66, 6.004], [0.0, 0.0, 6.004], [0.0, 5.66, 6.004], [-8.022, 9.884, 7.922], [-3.998, 4.325, 8.05], [-7.978, 4.214, 8.025], [-0.011, 4.224, 7.997], [-10.018, 8.487, 7.982], [-2.038, 2.878, 8.003], [-6.006, 8.505, 8.007], [-1.945, 8.483, 8.05], [-8.055, 11.376, 9.806], [-3.943, 5.887, 9.984], [-0.073, 5.618, 9.989], [-10.002, 7.012, 9.912], [-8.022, 5.612, 10.03], [-2.086, 1.408, 9.992], [-6.058, 7.15, 10.062], [-1.902, 7.204, 10.135], [-8.146, 10.026, 11.795], [-3.968, 4.712, 12.129], [-0.026, 4.115, 12.072], [-6.509, 8.286, 12.242], [-7.92, 4.535, 12.315], [-3.752, 2.016, 12.235], [-9.902, 8.021, 12.391], [-0.676, 1.332, 12.453], [-10.216, 5.353, 13.414], [1.754, 5.635, 13.32], [-2.059, 4.262, 13.587], [-7.645, 6.847, 13.776], [-2.913, 6.599, 13.92], [-5.167, 8.442, 14.026], [-5.34, 6.014, 14.233], [-0.898, 8.097, 14.443], [-0.302, 5.725, 14.234], [-2.328, 2.095, 14.629], [-9.437, 8.366, 14.728], [-0.017, 0.602, 14.779], [2.042, 4.949, 15.628], [-7.391, 9.515, 15.788], [-5.34, 4.293, 15.998], [-2.477, 4.62, 15.863], [-9.62, 6.206, 16.02], [0.368, 2.597, 16.216], [-4.496, 6.967, 16.446], [-1.72, 7.193, 16.644], [-4.913, 9.48, 16.348], [-0.185, 5.198, 16.677], [-7.151, 6.776, 16.715], [-2.158, 2.509, 17.007], [-3.423, 6.202, 18.63], [-8.391, 10.215, 18.074], [-5.14, 3.24, 18.337], [-10.459, 7.359, 18.356], [-3.603, 8.793, 18.421], [-0.8, 1.338, 18.697], [-5.866, 5.647, 18.59], [1.238, 4.171, 18.476], [-6.46, 8.598, 18.299], [0.411, 6.904, 18.625], [-8.631, 5.788, 18.67], [-1.59, 4.448, 18.653], [-1.822, 7.355, 20.265], [-7.045, 10.952, 20.1], [-3.854, 4.185, 20.247], [-8.781, 8.49, 19.942], [-5.133, 9.499, 20.371], [-2.045, 2.435, 20.74], [-7.134, 6.782, 20.497], [-0.193, 5.316, 20.625], [-4.615, 7.002, 20.884], [2.29, 5.481, 20.938], [-6.728, 4.251, 20.983], [0.549, 2.829, 20.87]]}}], "notes_on_the_results": {"notes": ["the search could add or remove atoms at the chemical potentials given, as if from a reservoir, and the interface energy includes what that gained; had the two crystals been their only source, with pure elements left over, the same cells would give 1.09 J/m², or less if those elements reacted in turn"]}, "run_times": ["structure search with the learned potential PET-MAD, 4 runs (146 to 242 atoms): 657 to 1,537 s each on 16 vCPUs (AMD EPYC).", "r²SCAN relaxation in our DFT code (242 atoms): 298 s on 60 vCPUs (AMD EPYC).", "r²SCAN single point in our DFT code (242 atoms): 889 s on 60 vCPUs (AMD EPYC).", "r²SCAN relaxation in our DFT code, 3 runs (146 to 174 atoms): 230 to 531 s each on 16 vCPUs (AMD EPYC).", "r²SCAN single point in our DFT code, 3 runs (146 to 174 atoms): 211 to 294 s each on 16 vCPUs (AMD EPYC)."]}